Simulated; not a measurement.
{"formula": "Sr4NiCoFe2O12", "space_group": "Cm", "property": "electric field gradients and quadrupole couplings", "method": {"name": "r²SCAN+U (U = 2.4 eV on Ni, 2.3 eV on Co and 2.5 eV on Fe)", "program": "our DFT code", "known_error": "In our tests on 74 crystals, none a known magnet or with a U, 83 quadrupole couplings lay typically 10% from the measured ones, but small ones can be far off, and in four salts with nearly degenerate d orbitals Fe's Mössbauer splittings were mostly 1.6 to 3 times too large."}, "notes": ["The gradients are for atoms at rest. Vzz is the tensor's principal value of largest size. A coupling is the size of eQVzz/h, for the isotope's tabulated quadrupole moment Q (Stone, IAEA, INDC(NDS)-0833, 2021). A site's number counts its element's sites in the structure's order.", "The gradient at Ni is less sure than the known error says. In our repeats of gradients over 0.3 × 10²¹ V/m² that passed our other checks, our DFT code's and VASP's sizes differed by over a quarter at 17 of 48 sites of Ni and 12 of 44 of Ir, against 4% of all others.", "The gradients are those of the magnetic state, whose order, uneven filling of the orbitals or slight distortion can give a site a gradient or an asymmetry that the structure's symmetry forbids. Where it makes a site's atoms differ, the largest is given. An NQR line leaves out the hyperfine field of that order, which would split it.", "The remaining notes are on the crystal's structure and ground state.", "r²SCAN+U can choose the wrong magnetic order, or give one to a crystal that really has none.", "With a U, an order of the d orbitals can distort a crystal far more than it really does."], "caution": "Some of these results are doubtful; see the notes after them.", "structure": {"cell": {"a": 9.358, "b": 5.439, "c": 9.347, "beta": 108.57}, "sites": [["Sr", "2a", 0, 0, 0], ["Sr", "2a", 0.2452, 0, 0.7514], ["Sr", "2a", 0.4952, 0, 0.4964], ["Sr", "2a", 0.7497, 0, 0.2447], ["Ni", "2a", 0.3757, 0, 0.124], ["Co", "2a", 0.6227, 0, 0.8756], ["Fe", "2a", 0.1229, 0, 0.3699], ["Fe", "2a", 0.8716, 0, 0.6224], ["O", "2a", 0.2529, 0, 0.2538], ["O", "2a", 0.5041, 0, 0.9929], ["O", "2a", 0.7328, 0, 0.748], ["O", "2a", 0.9945, 0, 0.497], ["O", "4b", 0.0035, 0.2462, 0.2502], ["O", "4b", 0.245, 0.2512, 0.5007], ["O", "4b", 0.2506, 0.2483, 0.998], ["O", "4b", 0.4873, 0.2577, 0.7454]], "relaxed_in": "r²SCAN+U (U = 2.4 eV on Ni, 2.3 eV on Co and 2.5 eV on Fe)", "starting_structure": "a calculated one from the Materials Project"}, "values": {"sites": {"Sr1": {"Vzz_1e21_V_per_m2": -1.53, "asymmetry": 0.85, "isotope": "87Sr", "quadrupole_coupling_size_MHz": 11.3, "highest_NQR_line_MHz": 1.77}, "Sr2": {"Vzz_1e21_V_per_m2": -1.44, "asymmetry": 0.44, "isotope": "87Sr", "quadrupole_coupling_size_MHz": 10.6, "highest_NQR_line_MHz": 1.74}, "Sr3": {"Vzz_1e21_V_per_m2": -1.14, "asymmetry": 0.42, "isotope": "87Sr", "quadrupole_coupling_size_MHz": 8.4, "highest_NQR_line_MHz": 1.38}, "Sr4": {"Vzz_1e21_V_per_m2": 0.6, "asymmetry": 0.68, "isotope": "87Sr", "quadrupole_coupling_size_MHz": 4.43, "highest_NQR_line_MHz": 0.709}, "Ni": {"Vzz_1e21_V_per_m2": 0.33, "asymmetry": 0.12, "isotope": "61Ni", "quadrupole_coupling_size_MHz": 1.29, "highest_NQR_line_MHz": 0.647}, "Co": {"Vzz_1e21_V_per_m2": 10.5, "asymmetry": 0.02, "Vzz_axis": "towards a neighbouring O", "isotope": "59Co", "quadrupole_coupling_size_MHz": 107, "highest_NQR_line_MHz": 22.8}, "Fe1": {"Vzz_1e21_V_per_m2": 0.2, "asymmetry": 0.53}, "Fe2": {"Vzz_1e21_V_per_m2": 2.15, "asymmetry": 0.02}, "O1": {"Vzz_1e21_V_per_m2": 15.5, "asymmetry": 0.0, "isotope": "17O", "quadrupole_coupling_size_MHz": 9.58, "highest_NQR_line_MHz": 2.87}, "O2": {"Vzz_1e21_V_per_m2": 11.6, "asymmetry": 0.0, "isotope": "17O", "quadrupole_coupling_size_MHz": 7.17, "highest_NQR_line_MHz": 2.15}, "O3": {"Vzz_1e21_V_per_m2": 11.6, "asymmetry": 0.01, "isotope": "17O", "quadrupole_coupling_size_MHz": 7.15, "highest_NQR_line_MHz": 2.14}, "O4": {"Vzz_1e21_V_per_m2": 15.2, "asymmetry": 0.0, "isotope": "17O", "quadrupole_coupling_size_MHz": 9.39, "highest_NQR_line_MHz": 2.82}, "O5": {"Vzz_1e21_V_per_m2": 15.1, "asymmetry": 0.02, "isotope": "17O", "quadrupole_coupling_size_MHz": 9.34, "highest_NQR_line_MHz": 2.8}, "O6": {"Vzz_1e21_V_per_m2": 13.3, "asymmetry": 0.07, "isotope": "17O", "quadrupole_coupling_size_MHz": 8.21, "highest_NQR_line_MHz": 2.46}, "O7": {"Vzz_1e21_V_per_m2": 17.6, "asymmetry": 0.01, "isotope": "17O", "quadrupole_coupling_size_MHz": 10.9, "highest_NQR_line_MHz": 3.27}, "O8": {"Vzz_1e21_V_per_m2": 14.7, "asymmetry": 0.1, "isotope": "17O", "quadrupole_coupling_size_MHz": 9.09, "highest_NQR_line_MHz": 2.72}}}, "ground_state": {"method": "r²SCAN+U", "program": "our DFT code", "energy_above_hull_meV_per_atom": 47, "magnetic_order": "ferromagnetic"}, "notes_on_the_results": {"notes": ["By Löwdin's projections, Co's d orbitals hold 6.93 electrons, and dxy + dx²−y² − (dxz + dyz)/2 − dz² is +0.60, with z along the axis of Vzz. These counts move charge from anions to cations, so they compare only between sites with like neighbours, and to about 0.03 electron. A positive imbalance makes Vzz more positive, but uneven p orbitals, which aren't counted, often outweigh it.", "At Sr1, Sr2, Sr3, Sr4, Ni, Fe1, Fe2, O1, O2, O3, O4, O5, O6, O7 and O8, a coarser mesh of k-points may change the gradient by up to a quarter, or by 0.04 × 10²¹ V/m² where it is small.", "Where the asymmetry is near 1, Vzz's sign and axis say little.", "The remaining notes are on the crystal's structure and ground state.", "The crystal's relaxation began in space group R3m with 20 atoms in the primitive cell, and didn't keep that symmetry.", "The electrons with a U may settle in several states, and this is the lowest that a search found in this cell.", "The crystal comes out as a metal with its U, which suits insulators: a U favours moments, and an order of charges or orbitals that would open a gap can be missed."]}, "run_times": {"this_property": ["Our DFT code, r²SCAN+U single point with electric field gradients, 2 runs (20 atoms, spin-polarised): 1.8 min (405 k-points) and 5.1 min (864 k-points) on 16 vCPUs.", "Our DFT code, r²SCAN+U single point (20 atoms, 405 k-points, spin-polarised): 2.1 min on 16 vCPUs (AMD EPYC).", "Together these used 2.4 vCPU-hours."]}}